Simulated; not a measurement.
{"fragment": "CF3CHCHC(CF3)O", "formula": "C5H2OF6", "face": "θ-CuAl₂(001)", "about": "Part of a network of reactions for the thermal atomic layer deposition of CuAl2 on itself. The slab was cut from the crystal at rev-vdW-DF2's lattice (a = 6.044, c = 4.870 Å), and is 7.1 Å thick, with its lowest 55% of atoms held and Al outermost. In rev-vdW-DF2 it had the lowest surface energy of 29 endings of 9 low-index faces that aren't polar, each in its smallest cell, at chemical potentials midway between those of the film's equilibria with its two neighbouring solids. In rev-vdW-DF2's tests of this slab with Cl, CO and an adatom, a finer k-mesh than the energies' moved an energy of adsorption by up to 0.07 eV (5.8%), a wider cell (where the site was the same) by 0.02 eV (1.8%), and more held layers by 0.10 eV (8.0%), where the percentages are of those energies' mean size. The film is taken to be this form of the crystal, though it may grow in another, or be amorphous.", "method": "Plane-wave PAW DFT. rev-vdW-DF2 made the structures and vibrations, from starts that learned potentials proposed, and r²SCAN+rVV10, optB88-vdW and RPBE are single points on those structures. optB88-vdW is close kin to rev-vdW-DF2, so their agreement shows little, and RPBE has no dispersion, so it binds large fragments too weakly. A star marks what is adsorbed. Each fragment is alone in its cell on a clean face, where a film that grows is crowded and rough. Energies are electronic, with no zero-point energy unless they say so. The slab is Al80Cu30, with its lowest 60 atoms held, in a cell of 1.83 nm² by 25 Å, with a dipole correction. Its k-mesh is 2×2 shifted for structures and 3×3 for energies, which are extrapolated from a Gaussian smearing of 0.2 eV. Each energy had a search for lower electronic states. rev-vdW-DF2's also tested for a magnet, and the other methods have spin only where it found one. Free molecules and solids were relaxed in rev-vdW-DF2 too, in cells and meshes of their own, and each method has one cutoff for them and the slab. Atoms count as bonded within 1.22 times the sum of their covalent radii plus 0.1 Å, and hollows of different stacking aren't told apart. Wavenumbers are with the slab held still, so by the reduced mass the stretch of a bond to one of its atoms is too low, by up to about half where that atom is much the lighter.", "search": "The learned potential PET-MAD relaxed 112 starts, which were made by docking it at random sites. It then tried 96 changes to the lowest. Another learned potential relaxed 144 more starts. DFT relaxed 4 of the proposed structures.", "known_errors": ["Against 9 binding energies of H, O and small molecules on Ru, Rh and Ir, derived from measurements, the mean absolute error was 0.33 eV (29% of the mean size) in rev-vdW-DF2, 0.49 (43%) in r²SCAN+rVV10, 0.33 (29%) in optB88-vdW and 0.29 (25%) in RPBE. In rev-vdW-DF2, all of them were too strong. RPBE's error is mostly that of NH₃ and two alkanes, which it binds too weakly or not at all. In rev-vdW-DF2, 7 differences between them of over 0.2 eV (0.61 on average) were 25% off, and 100% had the right sign. So rev-vdW-DF2 missed our pass mark (0.2 eV and 25%, with differences under 50% off and 85% right in sign). Trends between faces are barely tested. No measured case had a halogen, a precursor or a large ligand, or was on Mo or a compound.", "A random 75 early fragments were searched again, about three times as hard and from another seed. In rev-vdW-DF2 that found a state over 0.1 eV lower (3% of a mean formation energy) in 6 of them, by at most 0.8 eV. The larger ones among them had had about 50 to 65 starts on PET-MAD, where later ones have 112."], "first_starts_that_became_something_else_on_PET-MAD": {"CF3CHCHC(CF2)O* + F*": 26, "CF2CHCHC(CF3)O* + F*": 23, "CF2CHCHC(CF2)O* + 2 F*": 6, "CFCHCHC(CF2)O* + 3 F*": 1, "others": 1}, "adsorption_energy_eV": {"reaction": "CF3CHCHC(CF3)O(g) → CF3CHCHC(CF3)O*", "rev-vdW-DF2": -3.29, "r²SCAN+rVV10": -3.5, "optB88-vdW": -3.53, "RPBE": -1.81, "range": "1.72 eV, 57% of their mean size (0.24 eV without RPBE)", "signs": "agree"}, "formation_energy_eV": {"reaction": "H2O(g) + 5 CH4(g) + 6 HF(g) → CF3CHCHC(CF3)O* + 13 H2(g)", "rev-vdW-DF2": 6.32, "r²SCAN+rVV10": 6.88, "optB88-vdW": 5.85, "RPBE": 9.11, "range": "3.26 eV, 46% of their mean size (1.03 eV without RPBE)", "signs": "agree"}, "desorption": {"about": "Whole, by detailed balance with an ideal gas, assuming that every collision sticks with no barrier, on 15 sites a nm². It may react sooner. The adsorbate's atoms vibrate harmonically on a rigid slab, with imaginary modes and those under 50 cm⁻¹ raised to that, which understates the entropy of what is loosely bound.", "°C": [200, 300, 400], "rev-vdW-DF2_zero_point_change_on_adsorbing_eV": -0.02, "free_energy_of_adsorption_at_10_Pa_eV": {"rev-vdW-DF2": [-1.75, -1.43, -1.11], "r²SCAN+rVV10": [-1.96, -1.64, -1.32], "optB88-vdW": [-2.0, -1.67, -1.35], "RPBE": [-0.28, 0.05, 0.37]}, "log10_rate_constant_per_s": {"rev-vdW-DF2": [-14.9, -8.8, -4.6], "r²SCAN+rVV10": [-17.1, -10.7, -6.2], "optB88-vdW": [-17.5, -11.0, -6.4], "RPBE": [0.8, 4.1, 6.4], "range": [18.3, 15.1, 12.8], "range_without_RPBE": [2.6, 2.2, 1.8]}}, "in_rev-vdW-DF2": {"bonded": "O to 1 Al; C to 1 Al (×3)", "bonds_to_the_slab_Å": {"O1–Al(s)": [1.75], "C2–Al(s)": [2.08], "C3–Al(s)": [2.06], "C5–Al(s)": [2.05]}, "own_bonds_Å": {"O1–C2": 1.41, "C2–C3": 1.54, "C3–C5": 1.54, "C5–C7": 1.5, "C7–F8": 1.38, "C7–F9": 1.36, "C7–F10": 1.37, "C2–C11": 1.53, "C11–F12": 1.36, "C11–F13": 1.35, "C11–F14": 1.38}, "bader_charge_e": -2.92, "bader_charges_e": {"O1": -1.32, "C2": -0.01, "C3": -0.58, "C5": -0.54, "C7": 1.62, "F8": -0.66, "F9": -0.62, "F10": -0.65, "C11": 1.68, "F12": -0.64, "F13": -0.62, "F14": -0.65}, "work_function_eV": {"clean": 4.06, "with_it": 4.83}, "largest_move_of_a_slab_atom_Å": 0.5, "wavenumbers_cm-1": "36 53 56 64 73 88 113 167 186 230 249 270 318 356 420 466 474 504 513 540 586 620 642 665 698 803 818 929 960 1001 1020 1035 1043 1058 1073 1090 1167 1175 1226 1284 2875 2967", "poses_and_their_eV_above_it_on_the_structures_mesh": [["O to 1 Al; C to 1 Al (×3)", 0.0], ["O to 2 Al; C to 1 Al (×3)", 0.16], ["O to 2 Al; C to 2 Al; C to 1 Al (×2)", 0.19], ["O to 2 Al; C to 2 Al; C to 1 Al (×2)", 0.27]], "structure_Å": "O1 0.00 0.00 1.77; C2 -1.41 -0.02 1.88; C3 -1.91 1.43 1.98; H4 -1.37 1.90 2.83; C5 -3.44 1.58 2.16; H6 -3.87 0.71 2.67; C7 -3.78 2.73 3.05; F8 -3.26 3.94 2.61; F9 -3.31 2.59 4.33; F10 -5.13 2.92 3.17; C11 -1.70 -0.88 3.12; F12 -1.03 -2.07 3.07; F13 -1.34 -0.28 4.28; F14 -3.03 -1.20 3.24; Al(s) 0.91 -0.19 0.29; Al(s) -2.24 -0.91 0.20; Al(s) -1.24 2.37 0.28; Al(s) -4.38 1.65 0.34"}, "run_times": ["a search for a fragment's poses with the learned potential PET-MAD (124 atoms): 1,236 s on 16 vCPUs (AMD EPYC).", "relaxations with a learned potential, and not DFT (124 atoms): 20 s on one shared H100.", "rev-vdW-DF2 relaxation of a slab, 5 runs (110 to 124 atoms): 31 to 219 s each on 16 vCPUs (AMD EPYC).", "rev-vdW-DF2 single point on a slab, with a search for lower electronic states, 3 runs (110 to 124 atoms): 31 to 410 s each on 16 vCPUs (AMD EPYC).", "r²SCAN+rVV10 single point on a slab, with a search for lower electronic states, 2 runs (110 to 124 atoms): 165 to 274 s each on 16 vCPUs (AMD EPYC).", "optB88-vdW single point on a slab, with a search for lower electronic states, 2 runs (110 to 124 atoms): 66 to 108 s each on 16 vCPUs (AMD EPYC).", "RPBE single point on a slab, with a search for lower electronic states, 2 runs (110 to 124 atoms): 41 to 96 s each on 16 vCPUs (AMD EPYC).", "rev-vdW-DF2 force constants of an adsorbate by finite differences in the DFT code, 3 runs (124 atoms): 816 to 862 s each on 16 vCPUs (AMD EPYC)."]}